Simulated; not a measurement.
{"fragment": "RuO4", "formula": "RuO4", "covered_by": "O*, 10 in the cell, or 9.8 a nm²", "face": "Ru(0001)", "about": "Part of a network of reactions for the thermal atomic layer deposition of Ru on itself. The slab was cut from the crystal at rev-vdW-DF2's lattice (a = 2.711, c = 4.276 Å), and is 6.4 Å thick, with its lowest 50% of atoms held. In rev-vdW-DF2's tests of this slab with Cl, CO and an adatom, a finer k-mesh than the energies' moved an energy of adsorption by up to 0.01 eV (0.5%), a wider cell (where the site was the same) by 0.01 eV (0.6%), and more held layers by 0.07 eV (3.3%), where the percentages are of those energies' mean size.", "method": "Plane-wave PAW DFT in our DFT code. rev-vdW-DF2 made the structures and vibrations, from starts that learned potentials proposed, and r²SCAN+rVV10, optB88-vdW and RPBE are single points on those structures. optB88-vdW is close kin to rev-vdW-DF2, so their agreement shows little. RPBE has no dispersion, so it binds large fragments too weakly, to the slab and to each other. A star marks what is adsorbed. Energies are electronic, with no zero-point energy unless they say so. PET-MAD ran with D3 dispersion. The slab is Ru64, with its lowest 32 atoms held, in a cell of 1.02 nm² by 25 Å, with a dipole correction. Its k-mesh is 2×2 shifted for structures and 3×3 shifted for energies, which are extrapolated from a Gaussian smearing of 0.2 eV. Each energy had a search for lower electronic states. rev-vdW-DF2's also tested for a magnet, and the other methods have spin only where it found one. In a bond or a structure the slab's atoms are marked (s) and the layer's (l), and z is from the slab's highest atom under the layer alone. Atoms count as bonded within 1.22 times the sum of their covalent radii plus 0.1 Å, and hollows of different stacking aren't told apart. Wavenumbers are with the slab held still, so by the reduced mass the stretch of a bond to one of its atoms is too low, by up to about half where that atom is much the lighter. The layer is held still too, so the stretch of a heavy atom's bond to one of its light atoms can be several times too low. The layer's copies are spectators, and whatever the equation names is added to them. Every structure has that same count, which stay whole on the slab but are arranged anew, and its energy is taken against the layer alone, as its own search arranged it, which needn't be the lowest way. What is added can squeeze the spectators into the rest of a small cell, which can cost more than on a wide face at this coverage. Only a metal atom that is added, bare or in a complex, may bond to spectators, and not if one of its ligands is their like. Any other bond to one counts as another species, and so as another step. Whether such a layer would form, or last at a process's temperature, isn't tested here.", "the_layer_alone_in_rev-vdW-DF2": {"copies_by_their_bonds": {"O to 3 Ru": 10}}, "known_errors": ["Against 9 binding energies of H, O and small molecules on Ru, Rh and Ir, derived from measurements, the mean absolute error was 0.33 eV (29% of the mean size) in rev-vdW-DF2, 0.49 (43%) in r²SCAN+rVV10, 0.33 (29%) in optB88-vdW and 0.29 (25%) in RPBE. In rev-vdW-DF2, all of them were too strong. RPBE's error is mostly that of NH₃ and two alkanes, which it binds too weakly or not at all. In rev-vdW-DF2, 7 differences between them of over 0.2 eV (0.61 on average) were 25% off, and 100% had the right sign. So rev-vdW-DF2 missed our pass mark (0.2 eV and 25%, with differences under 50% off and 85% right in sign). Trends between faces are barely tested. No measured case had a halogen, a precursor or a large ligand, or was on Mo or a compound.", "In all 26 whole reactions that were checked against tabulated enthalpies (of metal halides, carbonyls and RuO₄), all four methods put the way from the gaseous precursor to the film too far uphill, by a mean 1.6 to 1.9 eV a molecule (47% to 57% of the mean size). Their spread doesn't show this error, and how it's shared among the steps is unknown.", "That check is of clean faces. Among spectators only two values were checked, water's binding among O on Ru and CO's barrier to burning among O on Rh (with 0.44 of a layer, against the measured 0.5), and the mean absolute error was 0.18 eV (20% of the mean size) in rev-vdW-DF2, 0.33 (37%) in r²SCAN+rVV10, 0.18 (21%) in optB88-vdW and 0.27 (30%) in RPBE. These are too few for a pass.", "A lower arrangement may exist. A fragment that is no step's reactant has seldom had such a start.", "Of 161 random states and tops on covered faces, a search twice as long from another seed found one lower by over 0.1 eV for 29 (18%), by 1.12 eV at most, and only a higher one for 25. It found one for 1 of the 2 that had none.", "In 14 random cases with no spin in the narrower cells, VASP's r²SCAN+rVV10 gave the saddles' heights over their two ends within 0.008 eV of this program's on average (1.0% of their mean size), and 0.04 eV at worst."], "search": "The learned potential PET-MAD relaxed 56 starts, and then 48 changes to the lowest. The starts brought the free molecule down onto the layer or into a hole in it, or took its poses from the clean face, so a lower form may lie behind a barrier. Some were set aside, as it broke up (4 starts). Another learned potential relaxed the lowest again. DFT relaxed 6 of the proposed structures.", "reaction": "RuO4(g) → RuO4*", "its_energy_eV": {"covered": {"rev-vdW-DF2": -2.3, "r²SCAN+rVV10": -3.0, "optB88-vdW": -2.33, "RPBE": -0.54, "range": "2.46 eV, 120% of their mean size (0.70 eV without RPBE)", "signs": "agree"}, "clean": {"rev-vdW-DF2": -4.7, "r²SCAN+rVV10": -5.44, "optB88-vdW": -4.7, "RPBE": -2.85}}, "rise_from_the_clean_face_eV": {"rev-vdW-DF2": 2.4, "r²SCAN+rVV10": 2.44, "optB88-vdW": 2.37, "RPBE": 2.31, "range": "0.13 eV, 5% of their mean size (0.07 eV without RPBE)", "signs": "agree"}, "entrance": "PET-MAD pressed the molecule through the layer onto the slab and lifted it off in several ways, and DFT relaxed only the highest point of the lowest one or two, with the height of its centre held and springs that keep its bonds from stretching far, which can raise it. A point whose layer then moved by over 0.8 Å is passed over, so the easiest way in may be lower. It lay 3.5 Å from the slab, and at -0.26 eV against the free molecule in rev-vdW-DF2. So no clear barrier over the gas was seen, but the potential may hide one further in.", "in_rev-vdW-DF2": {"bonded": "Ru to 2 Ru; O to 1 Ru (×2); O to 2 Ru", "bonded_on_the_clean_face": "Ru to 3 Ru; O to 3 Ru (×2); O to 1 Ru (×2)", "bonds_to_the_slab_Å": {"Ru1–Ru(s)": [2.94, 2.99], "O2–Ru(s)": [1.97], "O4–Ru(s)": [2.01, 2.15], "O5–Ru(s)": [1.98]}, "own_bonds_Å": {"Ru1–O2": 1.83, "Ru1–O3": 1.68, "Ru1–O4": 1.95, "Ru1–O5": 1.83}, "bader_charge_e": -1.09, "bader_charges_e": {"Ru1": 1.82, "O2": -0.78, "O3": -0.57, "O4": -0.81, "O5": -0.76}, "work_function_eV": {"the_layer_alone": 6.38, "with_it": 6.52}, "wavenumbers_cm-1": "70 87 123 135 175 202 276 332 452 457 479 503 623 654 928", "to_the_nearest_spectators_Å": ["O5–O(l) 2.84", "O4–O(l) 2.90", "Ru1–O(l) 3.03"], "structure_Å": "Ru1 0.00 0.00 2.49; O2 -1.55 -0.74 1.86; O3 0.11 0.34 4.14; O4 0.92 1.47 1.61; O5 1.12 -1.27 1.80; Ru(s) 1.08 -0.90 -0.15; Ru(s) -0.23 1.47 -0.04; Ru(s) -1.63 -0.87 -0.09; Ru(s) 2.32 1.44 -0.02; O(l) 3.68 -2.36 1.20; O(l) 3.68 2.22 1.17; O(l) -1.65 2.16 1.16"}, "notes": ["RuO4* is bound differently on the clean face (Ru to 3 Ru; O to 3 Ru (×2); O to 1 Ru (×2)), so the two faces' values are of unlike states."], "doubts": ["Some of these results are doubtful; see the notes after them."], "notes_on_the_results": {"doubts": ["In rev-vdW-DF2 3 of 5 starts of RuO4* on the clean face didn't stay as they were. The lowest of those became RuO2* + 2 O*, 0.89 eV below the given state, which may be short-lived.", "On PET-MAD 25 of 64 starts of RuO4* on the clean face broke up, so it may split as it lands. Its state is only the lowest that stayed whole.", "In RuO4* on the clean face one Ru–O bond is 2.38 Å, against another's 1.83, so that ligand has nearly left.", "In RuO4* on the clean face one Ru–O bond is 2.37 Å, against another's 1.83, so that ligand has nearly left."]}, "run_times": ["a search for a fragment's layers with the learned potential PET-MAD (82 atoms): 707 s on 16 vCPUs (AMD EPYC).", "anneals by molecular dynamics, and relaxations with a learned potential, and not DFT (74 atoms): 107 s on one shared H100.", "relaxations with a learned potential, and not DFT, 2 runs (74 to 79 atoms): 1 to 2 s each on one shared H100.", "rev-vdW-DF2 relaxation of a slab in our DFT code, 10 runs (74 to 79 atoms): 36 to 290 s each on 16 vCPUs (AMD EPYC).", "rev-vdW-DF2 single point on a slab in our DFT code, with a search for lower electronic states, 5 runs (74 to 79 atoms): 19 to 321 s each on 16 vCPUs (AMD EPYC).", "a search for a fragment's poses with the learned potential PET-MAD (69 atoms): 310 s on 16 vCPUs (AMD EPYC).", "a search for a fragment's poses among spectators with the learned potential PET-MAD, 2 runs (79 atoms): 412 to 517 s each on 16 vCPUs (AMD EPYC).", "r²SCAN+rVV10 single point on a slab in our DFT code, with a search for lower electronic states, 3 runs (74 to 79 atoms): 116 to 272 s each on 16 vCPUs (AMD EPYC).", "optB88-vdW single point on a slab in our DFT code, with a search for lower electronic states, 3 runs (74 to 79 atoms): 38 to 69 s each on 16 vCPUs (AMD EPYC).", "RPBE single point on a slab in our DFT code, with a search for lower electronic states, 3 runs (74 to 79 atoms): 33 to 47 s each on 16 vCPUs (AMD EPYC).", "rev-vdW-DF2 force constants of an adsorbate by finite differences in our DFT code (79 atoms): 373 s on 16 vCPUs (AMD EPYC).", "rev-vdW-DF2 relaxation with a molecule's height held in our DFT code, with the learned potential PET-MAD choosing the steps, 2 runs (79 atoms): 87 to 108 s each on 16 vCPUs (AMD EPYC)."]}